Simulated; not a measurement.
{"formula": "K3AgCo2Cl8", "space_group": "P-3m1", "property": "band gap", "method": {"name": "HSE06, without phonons or spin–orbit coupling", "program": "dft", "known_error": "In our tests on 44 magnetic insulators of 3d metals, HSE06 missed the measured gap, mostly an edge of absorption, by 0.7 eV on average, and was usually too wide."}, "notes": ["Whether the gap is direct is judged in the zone of the magnetic cell, which is twice as large as the crystal's primitive cell and folds its bands.", "Excitations within a partly filled d shell can absorb light far below this gap.", "The remaining notes are on the crystal's structure and ground state.", "r²SCAN+U+rVV10 can choose the wrong magnetic order, or give one to a crystal that really has none."], "structure": {"cell": {"a": 7.08, "c": 8.81}, "sites": [["K", "1a", 0, 0, 0], ["K", "2d", "1/3", "2/3", 0.393], ["Ag", "1b", 0, 0, 0.5], ["Co", "2d", "1/3", "2/3", 0.8071], ["Cl", "2d", "1/3", "2/3", 0.0584], ["Cl", "6i", 0.1661, 0.8339, 0.6953]], "relaxed_in": "r²SCAN+U+rVV10 (U = 2.3 eV on Co)", "starting_structure": "a calculated one from the Alexandria database"}, "values": {"band_gap_eV": 3.96, "gap_type": "indirect, but nearly direct", "least_direct_gap_eV": 3.98, "sizes_of_the_largest_moments_within_atomic_spheres_μB": {"Co": 2.56}}, "ground_state": {"method": "r²SCAN+U+rVV10", "program": "dft", "energy_above_hull_meV_per_atom": 59, "band_gap_eV": 2.8, "magnetic_order": "antiferromagnetic"}, "run_times": {"this_property": ["HSE06 single point with band energies (28 atoms, 12 k-points, bands at 7 k-points, spin-polarised): 3.3 min on 32 vCPUs (Intel Xeon)."]}}